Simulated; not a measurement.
{"material": "amorphous Al₃O₃N", "defect": "Ge in place of Al", "method": "These results are calculated by density functional theory, in the hybrid HSE06 unless a key names another functional. The film is modelled by 6 periodic cells, with no surface, which were chosen from 12 for a low energy and a wide gap. First the learned potential PET-MAD-S 1.6 quenched them from the melt at about 60 K/ps, with springs to keep hot anions from pairing. r²SCAN then aged each by keeping whichever of over 100 local disturbances lowered it, and r²SCAN+rVV10 relaxed it to zero stress. Plain r²SCAN then relaxed its atoms once more. Each site is a random Al atom of a cell. The film only relaxes about the defect, and isn't melted or annealed with it, so an impurity that was there during growth may be bonded otherwise. Our plane-wave PAW DFT code relaxed each charge at fixed volume and spin, first in r²SCAN (500 eV) from distorted starts and from the neighbouring charges' structures, and then in HSE06 (450 eV) from the best of those, at the k-point (¼, ¼, ¼), with Γ too for the band edges. Spin–orbit coupling and zero-point motion are left out. Charged cells have Kumagai and Oba's correction, and vertical levels that of Gake et al., both in our own code, with the film's dielectric constants from perturbation theory in r²SCAN, at Γ in one to three of its cells.", "known_error": "In our tests, mostly on vacancies, H and main-group guests in oxides and nitrides, a site's thermodynamic level in HSE06 moved by 0.05 eV in VASP at the same structures (root mean square), by 0.2 in a cell four times as large, and by 0.2 with 60% more starts, which moved a mean of six sites by 0.1. Most hardly moved, and a few by 1 eV or more. Those starts moved HSE06's vertical levels by 0.4 eV, and formation energies in both HSE06 and r²SCAN by 0.2, apart from two sites in Si₃N₄. Where we compared them, HSE06's gaps of such cells lay from about 1.5 eV under measured ones (SiO₂ and AlN) to about 1 over (Nb₂O₅), so whether a level near an edge is in a real film's gap isn't settled.", "check_against_measurements": "We found no measured level of an identified defect in an amorphous nitride. In HSE06, eleven vertical levels in amorphous oxides were 0.9 eV from measured absorption, photoemission and detrapping energies (root mean square), which misses our bar of 0.6, though an absorption also has the attraction that these leave out. The error in a change was 1.2 eV, against 2.1 for predicting none. HSE06's thermodynamic levels in two silicate glasses failed against redox potentials in melts: under 80% of pairs were in order, and changes were worse than predicting none. A melt compensates each charge and these cells don't, and the errors follow the defect's charge, by about 1 eV for each unit.", "definitions": "A level is the Fermi level at which two relaxed charges are equal in energy, whatever barrier lies between them. A vertical level keeps the atoms of its first charge, and has no attraction between electron and hole. Each method's edges are its own highest filled and lowest empty levels of the same cell with nothing added. They can be tail states, and they and the film's own traps can lie on the miscoordinated atoms that a fast quench leaves. U is the level at which a charge gains an electron less that at which it loses one. It is given only at sites where every carrier is on or beside the defect, and the spin on the Ge changes in both steps with no bond between anions made or broken, so its mean needn't be the difference of the mean levels. A carrier counts as spread if under about half of it lies in a sphere of 15 atoms' volume. So small a cell can't hold a shallow, hydrogen-like state. A state with no unpaired electron is spin-restricted. Each method has its own state of each charge, which is the lowest that it found, except that one with a spread carrier has to be 0.7 eV lower to count, and one with a carrier trapped elsewhere 0.5 eV. Charges that weren't tried can be lower, as the film itself can trap further carriers. A bond is any contact within 0.45 Å of the covalent radii's sum that no third atom bridges at over 80°. Formation energies have the Fermi level at the method's own valence edge, and exchange atoms with Ge and fcc Al. They leave out what the glass itself gained, where undoing the defect shows a gain. If the Ge held all the change, its formal valence would be the charge plus 3. An atom's spin or share is that in its Voronoi cell.", "charges_tried": ["+1", "0", "−1"], "site": "5 of 6", "place_angstrom": [5.73, 10.06, 4.16], "bonds_of_the_Al_that_was_there_in_r2scan": "O at 1.71, O at 1.79, O at 1.80, O at 1.82 Å", "the_host_cells_atoms_by_number_of_bonds_in_r2scan": {"Al": {"4": 36, "5": 11, "6": 1}, "N": {"3": 1, "4": 15}, "O": {"2": 4, "3": 42, "4": 2}}, "structure_before_relaxing_made_from_the_r2scan_host": {"lattice_angstrom": [[10.747, 0.063, -0.013], [0.063, 10.607, -0.083], [-0.013, -0.084, 10.771]], "positions_angstrom": {"Al1": [4.97, 9.15, 8.51], "Al2": [7.06, 2.81, 0.68], "Al3": [4.66, 8.44, 1.82], "Al4": [0.0, 4.82, 3.97], "Al5": [1.04, 0.52, 3.96], "Al6": [10.38, 3.43, 6.96], "Al7": [1.44, 8.41, 1.84], "Al8": [4.09, 1.99, 5.47], "Al9": [0.85, 1.63, 9.69], "Al10": [5.42, 4.84, 6.06], "Al11": [10.29, 10.41, 0.1], "Al12": [6.52, 3.32, 3.67], "Al13": [8.09, 8.86, 5.52], "Al14": [4.03, 7.39, 6.82], "Al15": [8.5, 2.11, 8.92], "Al16": [7.48, 10.3, 1.66], "Al17": [2.21, 3.86, 5.64], "Al18": [1.38, 2.98, 1.75], "Al19": [2.85, 3.93, 10.62], "Al20": [6.45, 6.98, 9.17], "Al21": [5.55, 5.58, 1.44], "Al22": [3.93, 1.57, 8.52], "Al23": [3.11, 9.58, 5.5], "Al24": [1.36, 7.62, 8.22], "Al25": [2.93, 4.55, 7.99], "Al26": [8.13, 5.8, 4.82], "Al27": [8.09, 5.38, 10.43], "Al28": [6.74, 0.98, 6.61], "Al29": [8.04, 4.92, 7.69], "Al30": [2.77, 5.56, 2.85], "Al31": [5.24, 0.34, 0.28], "Al32": [8.39, 7.1, 2.32], "Al33": [9.85, 7.68, 10.35], "Al34": [8.19, 9.63, 8.49], "Al35": [1.31, 1.1, 6.67], "Al36": [2.24, 10.04, 9.14], "Al37": [3.59, 6.93, 9.96], "Al38": [9.07, 2.25, 4.69], "Al39": [5.78, 6.73, 4.04], "Al40": [5.72, 4.04, 9.25], "Al41": [9.47, 7.08, 7.56], "Al42": [1.74, 6.68, 5.58], "Al43": [10.71, 9.27, 6.23], "Al44": [2.51, 0.35, 1.35], "Al45": [9.08, 4.17, 2.27], "Al46": [4.35, 2.81, 2.24], "Al47": [9.7, 10.02, 3.06], "N48": [9.24, 5.75, 3.33], "N49": [5.91, 3.66, 1.81], "N50": [2.95, 3.99, 1.75], "N51": [4.0, 3.32, 9.25], "N52": [6.61, 4.83, 4.68], "N53": [4.24, -0.02, 9.52], "N54": [9.12, 3.63, 8.21], "N55": [8.16, 6.39, 8.83], "N56": [1.42, 10.25, 5.49], "N57": [4.75, 7.25, 8.58], "N58": [3.85, 3.96, 6.37], "N59": [9.0, 8.8, 7.11], "N60": [6.22, 5.45, 10.39], "N61": [1.72, 5.2, 4.48], "N62": [1.32, 0.25, -0.03], "N63": [2.1, 1.23, 8.31], "O64": [7.52, 2.08, 5.53], "O65": [9.13, 9.28, 9.92], "O66": [1.01, 9.34, 7.9], "O67": [10.09, 1.07, 3.94], "O68": [2.93, 7.86, 5.21], "O69": [4.04, 9.2, 6.99], "O70": [0.74, 9.66, 2.88], "O71": [10.42, 1.7, 6.7], "O72": [3.06, 9.29, 1.68], "O73": [5.86, 9.45, 1.0], "O74": [5.13, 6.57, 5.79], "O75": [7.7, 0.71, 8.09], "O76": [1.78, 1.45, 2.58], "O77": [8.43, 8.83, 2.4], "O78": [6.71, 9.99, 5.69], "O79": [4.35, 7.02, 0.79], "O80": [6.93, 2.8, 9.66], "O81": [8.91, 5.81, 6.4], "O82": [6.84, 1.05, 0.6], "O83": [5.02, 1.48, 6.99], "O84": [0.05, 3.76, 2.51], "O85": [1.3, 4.02, 7.21], "O86": [2.51, 6.42, 7.27], "O87": [9.2, 0.27, 1.57], "O88": [2.66, 5.43, 9.67], "O89": [10.09, 3.72, 5.17], "O90": [0.35, 7.38, 6.38], "O91": [10.68, 6.99, 8.93], "O92": [6.71, 6.59, 2.32], "O93": [8.23, 2.95, 3.2], "O94": [8.49, 3.98, 0.65], "O95": [4.47, 5.87, 3.07], "O96": [2.22, 2.11, 5.33], "O97": [6.73, 0.32, 3.23], "O98": [5.18, 8.48, 3.53], "O99": [2.46, 8.22, 9.53], "O100": [0.21, 8.56, 0.61], "O101": [9.58, 9.32, 4.72], "O102": [4.84, 2.6, 3.97], "O103": [6.29, 4.57, 7.62], "O104": [1.75, 6.79, 2.25], "O105": [9.85, 1.3, 9.79], "O106": [1.32, 3.09, -0.06], "O107": [6.67, 8.85, 8.88], "O108": [7.43, 7.43, 4.73], "O109": [4.07, 1.28, 1.29], "O110": [8.97, 6.67, 0.65], "O111": [4.11, 0.18, 4.8], "Ge112": [5.73, 10.06, 4.16]}}, "gap_in_hse06_ev": 4.52, "gap_in_r2scan_ev": 3.7, "levels": [{"charges": "+1/0", "above_valence_edge_in_hse06_ev": 3.74, "below_conduction_edge_in_hse06_ev": 0.78, "above_valence_edge_in_r2scan_ev": 3.0}, {"charges": "0/−1", "above_valence_edge_in_hse06_ev": 2.08, "below_conduction_edge_in_hse06_ev": 2.44, "above_valence_edge_in_r2scan_ev": 1.46}, {"charges": "+1/−1", "above_valence_edge_in_hse06_ev": 2.91, "below_conduction_edge_in_hse06_ev": 1.61, "above_valence_edge_in_r2scan_ev": 2.23}], "vertical_levels": [{"from_charge": "0", "to_charge": "+1", "above_valence_edge_in_hse06_ev": 1.1, "below_conduction_edge_in_hse06_ev": 3.42}, {"from_charge": "0", "to_charge": "−1", "above_valence_edge_in_hse06_ev": 4.51, "below_conduction_edge_in_hse06_ev": 0.01}, {"from_charge": "−1", "to_charge": "0", "above_valence_edge_in_hse06_ev": 0.3, "below_conduction_edge_in_hse06_ev": 4.22}], "u_by_charge_in_hse06_ev": {"0": -1.66}, "states_in_hse06": [{"charge": "+1", "unpaired_electrons": 0, "lowest_of_the_charges_tried_at_fermi_levels": "below 2.91 eV", "formation_energy_in_r2scan_ev": 2.48, "correction_included_in_hse06_ev": 0.29, "bonds_of_the_added_Ge": "O at 1.70, O at 1.77, O at 1.77, O at 1.81 Å", "unpaired_electrons_tried_in_either_method": [0], "starts": {"HSE06": 1, "r²SCAN": 8}, "largest_force_ev_per_angstrom": 0.047}, {"charge": "0", "unpaired_electrons": 1, "carriers": "on or beside the defect", "formation_energy_in_r2scan_ev": 5.48, "bonds_of_the_added_Ge": "O at 1.84, O at 1.88, O at 1.91, O at 2.00 Å", "atoms_with_most_spin": [{"atom": "Ge112", "spin": 0.45}, {"atom": "O97", "spin": 0.17, "from_the_added_atom_angstrom": 1.8, "bonds": "Al at 1.79, Ge at 1.84, Al at 2.19 Å"}, {"atom": "O111", "spin": 0.15, "from_the_added_atom_angstrom": 2.0, "bonds": "Al at 1.77, Al at 1.89, Ge at 2.00 Å"}], "unpaired_electrons_tried_in_either_method": [1], "starts": {"HSE06": 1, "r²SCAN": 16}, "largest_force_ev_per_angstrom": 0.043, "relaxed_positions_of_atoms_that_moved_over_0.15_angstrom": {"Al16": [7.61, 10.18, 1.52], "O77": [8.61, 8.7, 2.14], "O97": [7.41, -0.03, 3.35], "O110": [9.06, 6.53, 0.58], "Ge112": [5.81, 10.23, 3.98]}}, {"charge": "−1", "unpaired_electrons": 0, "carriers": "on or beside the defect", "lowest_of_the_charges_tried_at_fermi_levels": "above 2.91 eV", "formation_energy_in_r2scan_ev": 6.94, "correction_included_in_hse06_ev": 0.02, "bonds_of_the_added_Ge": "O at 1.94, O at 1.95, O at 1.96 Å", "unpaired_electrons_tried_in_either_method": [0, 2], "starts": {"HSE06": 1, "r²SCAN": 18}, "largest_force_ev_per_angstrom": 0.028, "relaxed_positions_of_atoms_that_moved_over_0.15_angstrom": {"Al6": [10.54, 3.51, 7.02], "Al7": [1.4, 8.43, 1.61], "Al8": [4.27, 1.72, 5.25], "Al10": [5.62, 5.1, 6.21], "Al12": [6.59, 3.28, 3.83], "Al14": [4.03, 7.23, 6.79], "Al15": [8.47, 2.05, 8.75], "Al16": [7.74, 10.0, 1.02], "Al17": [2.86, 3.91, 5.28], "Al23": [3.16, 9.44, 5.45], "Al24": [1.39, 7.7, 8.44], "Al25": [2.84, 4.76, 7.97], "Al27": [8.02, 5.39, 10.71], "Al28": [6.7, 1.12, 6.4], "Al29": [8.21, 4.93, 7.95], "Al32": [8.37, 7.12, 2.56], "Al33": [9.58, 7.57, 10.28], "Al35": [1.48, 1.15, 6.65], "Al38": [9.35, 2.23, 4.98], "Al41": [9.56, 7.16, 7.47], "Al45": [9.08, 4.08, 2.45], "Al46": [4.21, 2.92, 2.27], "N49": [5.91, 3.55, 1.98], "N50": [2.91, 4.07, 1.62], "N54": [9.3, 3.59, 8.33], "N55": [8.24, 6.43, 9.09], "N58": [3.9, 4.76, 6.49], "O64": [8.07, 2.12, 6.11], "O65": [8.71, 9.3, 10.15], "O68": [2.97, 7.71, 5.2], "O71": [10.61, 1.8, 6.51], "O73": [5.9, 9.38, 0.87], "O74": [5.48, 6.87, 5.86], "O75": [7.5, 0.66, 8.11], "O78": [6.79, 10.05, 5.5], "O81": [8.8, 5.85, 6.55], "O85": [1.35, 4.14, 7.32], "O86": [2.35, 6.63, 7.39], "O89": [10.13, 3.88, 5.28], "O90": [0.22, 7.37, 6.17], "O93": [8.3, 2.89, 3.46], "O94": [8.44, 3.95, 0.83], "O96": [2.57, 2.19, 5.72], "O97": [5.98, 1.85, 4.73], "O99": [2.5, 8.27, 9.7], "O100": [0.09, 8.56, 0.4], "O102": [3.93, 3.07, 4.01], "O103": [6.45, 4.71, 7.77], "O104": [1.75, 6.84, 2.08], "O105": [9.83, 1.12, 9.62], "O107": [6.61, 8.71, 8.74], "O108": [7.67, 7.43, 4.54], "O110": [8.94, 6.69, 0.85], "O111": [4.1, 0.01, 4.64], "Ge112": [5.9, 10.22, 3.78]}}]}